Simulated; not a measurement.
{"formula": "C6H15NO8", "space_group": "P2_1", "property": "Pockels effect", "method": {"name": "r²SCAN perturbation theory for χ⁽²⁾, the Raman tensors and the Born charges, and r²SCAN+rVV10 finite displacements for the vibrations at Γ, in a clamped cell at 0 K and at low optical frequency", "program": "The DFT code, with our own scripts for combining those by Veithen, Gonze and Ghosez's formula", "known_error": "The error of these figures isn't known, since our tests against measurement counted no such run."}, "notes": ["The groups that contain hydrogen are held in one orientation here. In a real crystal such groups often turn or are disordered, which can average their share of the effect away.", "The remaining notes are on the crystal's structure and ground state.", "The gap in r²SCAN+rVV10 is typically 20 to 30% too narrow, by our tests."], "caution": "Some of these results are doubtful; see the notes after them.", "values": {"largest_r_pm_per_V": null, "largest_n3r_pm_per_V": null, "largest_n3r_over_the_permittivity_along_the_field_pm_per_V": null}, "structure": {"cell": {"a": 7.382, "b": 7.473, "c": 8.617, "beta": 92.51}, "sites": [["C", "2a", 0.1552, 0, 0.3379], ["C", "2a", 0.2048, 0.1892, 0.2868], ["C", "2a", 0.2917, 0.71, 0.4223], ["C", "2a", 0.2959, 0.6433, 0.9377], ["C", "2a", 0.334, 0.9024, 0.3793], ["C", "2a", 0.3259, 0.8352, 0.8891], ["H", "2a", 0.0552, 0.3545, 0.7391], ["H", "2a", 0.0133, 0.6359, 0.9548], ["H", "2a", 0.0755, 0.0111, 0.4417], ["H", "2a", 0.1252, 0.7165, 0.1127], ["H", "2a", 0.1277, 0.4953, 0.0768], ["H", "2a", 0.1889, 0.8223, 0.6884], ["H", "2a", 0.2457, 0.2467, 0.582], ["H", "2a", 0.2243, 0.116, 0.7263], ["H", "2a", 0.2849, 0.5557, 0.837], ["H", "2a", 0.3145, 0.4579, 0.3576], ["H", "2a", 0.3257, 0.9233, 0.9901], ["H", "2a", 0.3964, 0.9658, 0.4838], ["H", "2a", 0.4107, 0.6004, 0.0122], ["H", "2a", 0.4601, 0.8414, 0.8395], ["H", "2a", 0.4488, 0.3438, 0.7339], ["O", "2a", 0.0552, 0.9098, 0.2187], ["O", "2a", 0.1746, 0.2408, 0.1516], ["O", "2a", 0.189, 0.9002, 0.7809], ["O", "2a", 0.2081, 0.6739, 0.539], ["O", "2a", 0.2355, 0.2433, 0.6962], ["O", "2a", 0.2807, 0.283, 0.3958], ["O", "2a", 0.3485, 0.5922, 0.3251], ["O", "2a", 0.442, 0.9179, 0.2506], ["N", "2a", 0.1291, 0.6203, 0.0266]], "relaxed_in": "r²SCAN+rVV10", "starting_structure": "a measured one from the Crystallography Open Database"}, "ground_state": {"method": "r²SCAN+rVV10", "program": "dft", "energy_above_hull_meV_per_atom": 132, "magnetic_order": "none"}, "notes_on_the_results": {"notes": ["This run failed a check, so its figures are only in these notes, as calculated, and aren't given as values. Most of the result comes from the ions, and a proton lies in a short hydrogen bond. Harmonic vibrations describe such a bond poorly, since they leave out the proton's zero-point motion and tunnelling.", "The electrons' response keeps r²SCAN's own gap, which is about 5.1 eV on its k-mesh, though a mesh can miss the band edges. The cell is clamped, as above its acoustic resonances, so the part that a piezoelectric strain adds is left out.", "r in pm/V, with its electrons' and its ions' parts in brackets, and x along a, y along b and z normal to both: r₂₂ = +3.18 (+0.32, +2.86), r₅₂ = −1.11 (−0.20, −0.91), r₆₁ = +0.71 (+0.12, +0.59), r₆₃ = −0.45 (−0.20, −0.25), r₁₂ = −0.23 (+0.14, −0.37), r₃₂ = −0.22 (−0.06, −0.16), and the other independent entries are smaller.", "The largest coefficient for any polarisation of the light and direction of the field is 3.18 pm/V, for light polarised along b and a field along b. The clamped permittivity along that field is 5.33.", "Of that coefficient, taken as positive, the electrons give +0.32 pm/V and the ions +2.86. The ions' largest part comes from the vibration at 1947 cm⁻¹ (+0.42 pm/V, with its kinetic energy 68% on H, 19% on C and 13% on O). With the force constants stiffer by an assumed error of 0.06 eV/Å², the largest r would be about 2.94 pm/V. With them as much softer, it could change far more.", "The electrons' refractive index n at low frequency is 1.500 for light polarised along a; 1.566 at θ = 1° from z and φ = 180° from x; 1.581 along b (x lies along a, and z is normal to a and b). A field E changes the refractive index n by −n³rE/2.", "The product n³r reaches 12.6 pm/V, for about the same light and field as r.", "The ratio of n³r to the clamped permittivity along the field reaches 2.36 pm/V, for about the same light and field as r.", "A proton lies in a short hydrogen bond, which harmonic vibrations describe poorly, so the ions' part is rough.", "The remaining notes are on the crystal's structure and ground state.", "Its volume ends 5% smaller than in the measured structure from which it began. The calculation leaves out thermal and zero-point expansion."]}, "run_times": {"this_property": ["r²SCAN DFPT Raman tensors and χ⁽²⁾ with their ground state (60 atoms, 18 k-points, further k-points of its own for the field's response): 2.3 min on 16 vCPUs (Intel Xeon).", "r²SCAN+rVV10 finite-difference Γ-point phonons with their ground state (60 atoms, 3×3×3 k-mesh): 31 min on 16 vCPUs (Intel Xeon).", "r²SCAN DFPT permittivity and Born charges with their ground state (60 atoms, 3×3×3 k-mesh, further k-points of its own for the field's response): 32 s on 16 vCPUs (Intel Xeon).", "Together these used 9.1 vCPU-hours."]}}